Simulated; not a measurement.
{"formula": "PbSnTe2", "space_group": "R-3m", "property": "surface energy and band edges", "of": {"face": "(1 0 -1 1)", "termination": "half a plane of Sn, with Te at 0.98 Å beneath it as cut"}, "method": {"name": "r²SCAN+rVV10 on a slab, with HSE06 for the band edges that are marked so", "program": "dft", "known_error": "In our tests on ten faces, ionisation energies were on average 0.4 eV off in HSE06 and 0.8 in r²SCAN, and up to 1.1 and 1.7 too low (MgO), and seven faces' affinities 0.3 and 0.4 eV off on average, and up to 0.9 and 1.2; the surface energy is untested."}, "notes": ["The cut leaves half of one plane on each side, and a face that ends in a whole plane can have very different values.", "The cut breaks 8.8 Sn–Te (3.17 Å) and 5.9 Pb–Te (3.24 Å) bonds per nm², for the two new faces together.", "The slab is bare and stoichiometric. A learned potential (PET-OMat) chose its cut and starting positions, from which r²SCAN+rVV10 relaxed it, with its middle held. A reconstruction may have been missed.", "The remaining notes are on the crystal's structure and ground state.", "Without spin–orbit coupling, the gap in r²SCAN+rVV10 of a compound of Pb, Bi or Po can be far wider than the real one, as it is in PbTe and Bi₂Te₃.", "With spin–orbit coupling a gap in r²SCAN+rVV10 is usually too narrow, so it needn't be nearer the real one than the gap without."], "caution": "Some of these results are doubtful; see the notes after them.", "values": {"surface_energy_J_per_m2": 0.4, "ionisation_energy_eV": 4.39, "electron_affinity_eV": 3.86, "ionisation_energy_hse06_eV": 4.45, "electron_affinity_hse06_eV": 3.79, "gap_at_face_eV": 0.52, "tensile_surface_stress_averaged_over_directions_N_per_m": 0.1, "outer_atoms_move_out_from_slab_middle_A": {"Sn": -0.37}}, "structure": {"cell": {"a": 4.534, "c": 22.218}, "sites": [["Pb", "3a", 0, 0, 0], ["Sn", "3b", 0, 0, 0.5], ["Te", "6c", 0, 0, 0.2473]], "relaxed_in": "r²SCAN+rVV10", "starting_structure": "a calculated one from the Materials Project", "slab": {"atoms": 48, "thickness_A": 23.2, "surface_cell": {"a": 7.86, "b": 9.07, "gamma": 73.2}}}, "ground_state": {"method": "r²SCAN+rVV10", "program": "dft", "energy_above_hull_meV_per_atom": 5, "magnetic_order": "none"}, "notes_on_the_results": {"notes": ["The values leave out spin–orbit coupling, which takes the crystal's gap from 0.52 to 0.00 eV, and can move both band edges. If it inverts the bands, the real face may have states that cross the gap.", "Another cut of this face gives 0.43 J/m²."]}, "run_times": {"this_property": ["The learned potential PET-OMat, first guess at the structure, which DFT may not use (4 atoms): 14 s on 4 vCPUs (AMD EPYC).", "The learned potential PET-OMat, screening and relaxations of candidate slabs, 3 runs (at most 128 atoms): from 17 s (1 face) to 92 s (13 faces) on 16 vCPUs, summing to 2.2 min.", "r²SCAN+rVV10 relaxation in a fixed cell (20 atoms, 15 k-points, cell with vacuum, 5 steps): 34 s on 4 vCPUs (AMD EPYC 9R45).", "r²SCAN+rVV10 relaxation in a fixed cell, 9 runs (cell with vacuum): from 13 s (24 atoms, 15 k-points, 5 steps) to 50 s (48 atoms, 9 k-points, 5 steps) on 16 vCPUs (AMD EPYC), summing to 3.9 min.", "r²SCAN+rVV10 single point, 7 runs: from 11 s (4 atoms, 308 k-points) to 43 s (20 atoms, 28 k-points, cell with vacuum) on 4 vCPUs, summing to 2.5 min.", "r²SCAN+rVV10 single point, 11 runs (cell with vacuum): from 13 s (24 atoms, 28 k-points) to 58 s (48 atoms, 16 k-points) on 16 vCPUs (AMD EPYC), summing to 4.3 min.", "r²SCAN+rVV10 single point with band energies, 5 runs (cell with vacuum): from 32 s (28 atoms, 28 k-points, bands at 18 k-points) to 94 s (48 atoms, 16 k-points, bands at 17 k-points) on 16 vCPUs (AMD EPYC), summing to 4.8 min.", "r²SCAN+rVV10 single point with band energies, 2 runs (4 atoms, bands at 1 k-point): 4 s (108 k-points) and 6 s (196 k-points) on 4 vCPUs (AMD EPYC).", "HSE06 single point with band energies (4 atoms, 108 k-points, bands at 1 k-point): 16 s on 16 vCPUs (AMD EPYC).", "HSE06 single point, 5 runs (cell with vacuum): from 7.0 min (16 atoms, 12 k-points) to 98 min (32 atoms, 6 k-points) on 16 vCPUs (AMD EPYC), summing to 3.4 h.", "Together these used 59 vCPU-hours.", "These runs were for 5 cuts of its faces together."]}}